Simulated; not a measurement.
{"formula": "YCrGeO5", "space_group": "Pbam", "property": "dielectric response", "method": {"name": "r²SCAN+U (U = 1 eV on Cr) finite displacements for the vibrations and the Born charges, by forces and Berry phases, and HSE06 perturbation theory for the electronic permittivity, at 0 K, in its magnetic order", "program": "dft", "known_error": "In our tests of this method on magnetic insulators in which HSE06 gave a value, most of them with a U, the electronic permittivity was typically 5% from the measured one (12 crystals, whose mean errors reached 10%), and the static one typically 7% (15, many measured at room temperature, whose mean errors reached 21%)."}, "notes": ["The indices and the reflectance, at normal incidence, hold well below the gap and above the vibrations, and the polarisability is by Clausius and Mossotti's relation. A single permittivity is a mean over directions, and the single index and the reflectance follow from the mean electronic permittivity. The principal indices are listed lowest first, and the birefringence is their spread.", "Tensors have x along a and y in the plane of a and b, and a Born tensor is that of the atom at its site's listed position, with a row for each direction of the field. An element's sites are numbered in the structure's order.", "The listed frequencies are harmonic, at Γ and transverse, with each degenerate set given once. Stability away from Γ wasn't calculated.", "The remaining notes are on the crystal's structure and ground state.", "In our tests on oxides, the gap in r²SCAN with a U missed measured ones by 0.5 eV on average, and was about as often too wide as too narrow.", "r²SCAN+U can choose the wrong magnetic order, or give one to a crystal that really has none."], "caution": "Some of these results are doubtful; see the notes after them.", "values": {"static_permittivity": 12.0, "electronic_permittivity": 4.04, "ionic_permittivity": 8.0, "refractive_index": 2.01, "principal_refractive_indices": [1.955, 2.035, 2.038], "birefringence": 0.083, "reflectance_below_the_gap": 0.113, "electronic_polarisability_Å3_per_formula_unit": 10.6, "static_permittivity_tensor": [[11.9, 0, 0], [0, 12.5, 0], [0, 0, 11.7]], "electronic_permittivity_tensor": [[3.82, 0, 0], [0, 4.15, 0], [0, 0, 4.14]], "born_charges_e": [{"site": "Y", "mean": 3.9, "tensor": [[4.08, 0.52, 0], [0.14, 4.05, 0], [0, 0, 3.56]]}, {"site": "Cr", "mean": 2.94, "tensor": [[2.45, -0.09, 0], [-0.19, 2.94, 0], [0, 0, 3.45]]}, {"site": "Ge", "mean": 3.9, "tensor": [[3.56, -0.02, 0], [0.1, 4.21, 0], [0, 0, 3.93]]}, {"site": "O1", "mean": -2.17, "tensor": [[-1.77, -0.21, 0], [-0.12, -2.39, 0], [0, 0, -2.35]]}, {"site": "O2", "mean": -2.17, "tensor": [[-1.9, -0.06, 0], [0.08, -2.3, 0], [0, 0, -2.3]]}, {"site": "O3", "mean": -2.08, "tensor": [[-2.66, -0.68, 0], [-0.62, -1.45, 0], [0, 0, -2.14]]}, {"site": "O4", "mean": -2.16, "tensor": [[-1.88, 0.24, -0.02], [0.25, -2.52, 0.43], [0.12, 0.36, -2.08]]}], "infrared_active_frequencies_cm-1": [108, 138, 154, 171, 179, 179, 186, 198, 212, 256, 277, 287, 295, 330, 338, 360, 367, 395, 403, 438, 451, 478, 478, 491, 511, 535, 545, 569, 600, 602, 622, 665, 700, 705, 826, 829], "permittivity_that_each_adds": [0.07, 0.11, 0.62, 0.82, 0.15, 0.41, 0.41, 0.14, 0.04, 0.41, 0.05, 0.18, 0.0, 0.78, 0.0, 0.07, 0.44, 0.35, 0.0, 0.31, 0.24, 0.72, 0.12, 0.4, 0.01, 0.51, 0.12, 0.13, 0.04, 0.01, 0.02, 0.06, 0.07, 0.07, 0.01, 0.1], "other_optical_frequencies_cm-1": [119, 141, 143, 151, 165, 168, 173, 175, 179, 184, 188, 203, 216, 226, 227, 239, 263, 271, 276, 282, 295, 301, 315, 336, 340, 340, 350, 390, 392, 398, 412, 420, 447, 454, 478, 479, 483, 489, 494, 496, 497, 535, 539, 551, 551, 563, 564, 579, 670, 676, 681, 684, 685, 696, 740, 851, 867], "highest_polar_longitudinal_frequency_cm-1": 880}, "structure": {"cell": {"a": 7.365, "b": 8.424, "c": 5.688}, "sites": [["Y", "4g", 0.1447, 0.3259, 0], ["Cr", "4e", 0, 0, 0.2522], ["Ge", "4h", 0.1136, 0.644, 0.5], ["O", "4f", 0, 0.5, 0.2872], ["O", "4g", 0.1693, 0.0556, 0], ["O", "4h", 0.1622, 0.0768, 0.5], ["O", "8i", 0.1056, 0.783, 0.252]], "relaxed_in": "r²SCAN+U (U = 1 eV on Cr)", "starting_structure": "a calculated one from the Materials Project"}, "ground_state": {"method": "r²SCAN+U", "program": "dft", "energy_above_hull_meV_per_atom": 0, "magnetic_order": "antiferromagnetic"}, "notes_on_the_results": {"notes": ["Those differ slightly, which adds to the error of any difference between the runs, and can by itself fail a check.", "Perturbation theory here doesn't take r²SCAN with spin, so the electronic permittivity is HSE06's, on the same structure. The field's k-mesh was a little too coarse. So HSE06's response is corrected by half of the change that PBEsol+U shows from that mesh to a converged one, since HSE06's electronic permittivity changed by about that share in our tests. Uncorrected, the mean electronic permittivity is 4.00.", "Of the 8.00 that the ions add to the mean permittivity, 0.82 comes from the vibration at 171 cm⁻¹ (kinetic energy 39% Cr, 36% Y and 22% O), 0.78 from that at 330 cm⁻¹ (73% O, 15% Ge and 10% Cr) and 0.72 from that at 478 cm⁻¹ (68% O and 30% Ge). The lowest vibration that adds 0.1 or more is at 138 cm⁻¹ (35% Ge, 25% Y, 24% O and 16% Cr), and adds 0.11. The polar vibrations' mean frequency, weighted by what each adds and taken over inverse squares, is 249 cm⁻¹. That leaves out those under 138 cm⁻¹, which together add only 0.07.", "The lowest optical vibration's kinetic energy is 53% O, 18% Y, 18% Cr and 10% Ge, and the highest one's 91% O.", "The structure's symmetry forbids piezoelectricity.", "For comparison, the crystal was relaxed again and calculated wholly in PBEsol, with a U of 2.8 eV on Cr. Its volume there is 0.7% smaller. Its gap on the k-mesh is then 2.99 eV. That gives a mean electronic permittivity of 4.72 and a static one of 13.0, with the lowest vibration at 97 cm⁻¹. That relaxation, and any run in PBEsol with phonons or Berry phases, count in this record's times, but not in its values."]}, "run_times": {"this_property": ["r²SCAN+U finite-difference Γ-point phonons with their ground state (32 atoms, 24 k-points, spin-polarised): 23 min on 16 vCPUs (Intel Xeon).", "r²SCAN+U single point with Berry-phase polarisation (32 atoms, 36 k-points, spin-polarised): 89 s on 4 vCPUs (Intel Xeon).", "r²SCAN+U single point with Berry-phase polarisation, 28 runs (32 atoms, 36 k-points, spin-polarised): 16 to 61 s each on 16 vCPUs, summing to 18 min.", "HSE06 single point (32 atoms, 8 k-points, spin-polarised): 78 s on 16 vCPUs (Intel Xeon).", "HSE06 DFPT permittivity and Born charges with their ground state (32 atoms, 8 k-points, spin-polarised): 33 min on 16 vCPUs (Intel Xeon).", "PBEsol+U single point (32 atoms, 24 k-points, spin-polarised): 32 s on 4 vCPUs (AMD EPYC).", "PBEsol+U single point, 2 runs (32 atoms, 120 k-points, spin-polarised): 36 to 48 s each on 16 vCPUs.", "PBEsol+U single point with band energies, 6 runs (32 atoms, 120 k-points, spin-polarised): from 35 s (bands at 21 k-points) to 87 s (bands at 29 k-points) on 16 vCPUs, summing to 4.8 min.", "PBEsol+U DFPT permittivity and Born charges with their ground state (32 atoms, 8 k-points, spin-polarised): 3.5 min on 16 vCPUs (Intel Xeon).", "PBEsol+U DFPT permittivity and Born charges with their ground state (32 atoms, 24 k-points, further k-points of its own for the field's response, spin-polarised): 82 s on 16 vCPUs (Intel Xeon).", "PBEsol+U relaxation (32 atoms, 24 k-points, spin-polarised, 6 steps): 19 s on 16 vCPUs (AMD EPYC).", "PBEsol+U DFPT Γ-point phonons, permittivity and Born charges with their ground state (32 atoms, 24 k-points, further k-points of its own for the field's response, spin-polarised): 2.8 min on 16 vCPUs (AMD EPYC).", "Together these used 24 vCPU-hours."]}}